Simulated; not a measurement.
{"formula": "Ho2ZnS4", "space_group": "Pnma", "property": "relaxed structure and formation energy", "method": {"name": "r²SCAN", "program": "our DFT code", "known_error": "On compounds of trivalent lanthanides with 4f in the core in our tests, it missed measured volumes by 1.5% and five formation enthalpies by 0.1 eV per atom on average. Its competing phases and elements may have used any of our builds. Put on one zero, their energies agreed within 0.13 meV per atom in nine of ten, but about one magnetic run in fifty ended in another state."}, "notes": ["A learned potential took the relaxation's first steps, and DFT finished it. No distortion of lower symmetry was looked for, except any that an order of spins or orbitals brings, so the crystal may be unstable against one.", "The hull is built from a list of measured and predicted phases of these elements, in the same method. Most of those were relaxed by a learned potential and then loosely by DFT, which in a few left the potential's cell as it was.", "A label such as Ho1 counts that element's sites, in the structure's order.", "Ho is calculated as trivalent, with its 4f electrons held in the core, so their moment and levels are left out. Its PAW file is pslibrary's, regenerated with an added f projector that was set by agreement with VASP.", "Holding 4f in the core leaves false steps in formation energy from one lanthanide to the next. The energy above the hull mostly cancels these steps. A frozen 4f shell overstates the lanthanides' contraction. In our r²SCAN tests against measured cells, insulators' volumes were typically 2% too large with Pr or Nd and 1 to 2% too small with Dy to Tm, against 0.5% too large with Y, La or Lu.", "The gap in r²SCAN is usually too narrow, but the 4f levels that are left out, above all Pr's and Tb's, can really lie inside a wide gap, and make the real one narrower still."], "caution": "Some of these results are doubtful; see the notes after them.", "structure": {"cell": {"a": 13.429, "b": 7.833, "c": 6.285}, "sites": [["Ho", "4a", 0, 0, 0], ["Ho", "4c", 0.2339, 0.25, 0.4948], ["Zn", "4c", 0.4082, 0.25, 0.9113], ["S", "4c", 0.0696, 0.25, 0.7427], ["S", "4c", 0.4098, 0.25, 0.2741], ["S", "8d", 0.1681, 0.5143, 0.2448]], "relaxed_in": "r²SCAN", "before_relaxation": {"source": "a calculated one from the Materials Project", "space_group": "Pnma", "cell": {"a": 13.436, "b": 7.827, "c": 6.287}, "sites": [["Ho", "4a", 0, 0, 0], ["Ho", "4c", 0.2338, 0.25, 0.4956], ["Zn", "4c", 0.4077, 0.25, 0.9118], ["S", "4c", 0.0693, 0.25, 0.7417], ["S", "4c", 0.4097, 0.25, 0.2748], ["S", "8d", 0.1681, 0.5137, 0.2447]]}}, "values": {"formation_energy_eV_per_atom": -1.987, "energy_above_hull_meV_per_atom": 16, "band_gap_eV": 2.74, "gap_is_direct": true, "least_direct_gap_eV": 2.74, "density_g_per_cm3": 5.26, "volume_Å3_per_atom": 23.61, "magnetic_order_without_4f_moments": "none", "dimensions_of_bonding": 3, "is_polar": false, "nearest_neighbours_Å": {"Zn–S": 2.28, "Ho–S": 2.7}, "neighbours": {"Ho1": "6 S (2 at 2.70, 2 at 2.71 and 2 at 2.73 Å) [HoS₆ octahedron, angles 84 to 96°]", "Ho2": "6 S (1 at 2.70, 3 at 2.74 and 2 at 2.76 Å) [HoS₆ octahedron, angles 83 to 98°]", "Zn": "4 S (1 at 2.28, 2 at 2.36 and 1 at 2.37 Å) [ZnS₄ tetrahedron, angles 102 to 117°]", "S1": "1 Zn at 2.37 Å and 3 Ho (1 at 2.70 and 2 at 2.71 Å)", "S2": "1 Zn at 2.28 Å and 3 Ho (2 at 2.70 and 1 at 2.74 Å)", "S3": "1 Zn at 2.36 Å and 3 Ho (1 at 2.73, 1 at 2.74 and 1 at 2.76 Å)"}, "shortest_distances_of_other_pairs_Å": {"Ho–Zn": 3.47, "Ho–Ho": 3.92}, "lowest_mixture_of_other_formulas": [{"formula": "Ho2S3", "space_group": "Ia-3", "share_of_atoms": 0.714, "formation_energy_eV_per_atom": -2.411, "structure_is_by_analogy": true}, {"formula": "ZnS", "space_group": "F-43m", "share_of_atoms": 0.286, "formation_energy_eV_per_atom": -0.982, "structure_is_from": "the Materials Project"}], "energy_above_that_mixture_meV_per_atom": 16}, "notes_on_the_results": {"notes": ["Through its 6 S, Ho1 shares edges with 4 Ho and 2 Zn, and corners with 4 Ho (Ho–S–Ho 124 to 129°) and 2 Zn. Through its 6 S, Ho2 shares edges with 2 Ho and 1 Zn, and corners with 8 Ho (Ho–S–Ho 124 to 133°) and 4 Zn. Through its 4 S, Zn shares edges with 3 Ho, and corners with 6 Ho.", "The formation energy is relative to hcp Ho (taken without spin, though weak 5d moments would lower that metal by about 20 meV per atom in r²SCAN with 4f frozen), hcp Zn and orthorhombic S₈.", "Learned potentials relaxed some other structures of this formula and put them higher, and DFT didn't calculate them, so one may still be lower. The nearest is in space group Fd-3m, and is estimated to lie about 35 meV per atom higher.", "The relaxed crystal is itself among the listed phases, one from the Materials Project, and the Materials Project or the COD lists a sample in its space group.", "No moments survive from a start with parallel spins.", "The band gap is direct, at Γ."]}, "run_times": {"relaxation_and_ground_state": ["The learned potential PET-OMat, first guess at the structure, which DFT may not use (28 atoms): 11 s on 4 vCPUs (AMD EPYC).", "Our DFT code, r²SCAN single point (28 atoms, 18 k-points, spin-polarised): 37 s on 4 vCPUs (AMD EPYC).", "Our DFT code, r²SCAN single point (28 atoms, 72 k-points): 19 s on 16 vCPUs (AMD EPYC).", "Our DFT code, r²SCAN relaxation (28 atoms, 18 k-points, 5 steps): 13 s on 16 vCPUs (AMD EPYC).", "Our DFT code, r²SCAN single point with band energies (28 atoms, 18 k-points, bands at 36 k-points): 18 s on 16 vCPUs (AMD EPYC).", "Our DFT code, r²SCAN single point with band energies (28 atoms, 18 k-points, bands at 4 k-points): 19 s on 4 vCPUs (AMD EPYC).", "Together these used 18 vCPU-minutes."]}}